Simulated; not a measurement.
{"film": "amorphous SiOCN with 11% H", "guest": "Ni", "method": "Plane-wave PAW DFT in our DFT code, at Γ, in fixed periodic cells with one added atom of the guest. Many starts were proposed by a learned potential, and r²SCAN found every structure here, with a cutoff of 330 eV, coarse grids and a held total spin. Energies are single points at those structures, with a free spin and the program's search for lower electronic states, in r²SCAN, r²SCAN+rVV10 and PBEsol at 570 eV, and in HSE06 and DD-PBE0 at 510 eV. (The cutoffs are smooth, and the program's warnings quote their upper ends, 10% higher.) Another method may prefer another site, spin or path than r²SCAN's. DD-PBE0 is PBE0 with 1/ε∞ of exact exchange, here 0.36. A full shell with a wide gap was tested for a magnetic state only in r²SCAN. There is no spin–orbit coupling, and no thermal or zero-point term. A cell's highest filled and lowest empty Kohn–Sham levels are given where they lie at the guest, shifted for its images, which can put them outside the gap.", "cells": "The film is modelled by 5 periodic cells, with no surface, which were chosen from 12 for a low energy and a wide gap. Each was built from chosen groups, with no dangling bond, by Wooten, Winer and Weaire's bond switching on our own rough springs, at a chosen 2.25 g/cm³, so its chemistry is assumed, and a deposited film has more defects. The learned potential PET-MAD-S 1.6 then relaxed each, with or without a brief anneal, and kept whichever of 40 or more local disturbances lowered it, and r²SCAN+rVV10 relaxed it to zero stress. This record uses 3 of them.", "check_against_measurements": "We found no measured energy of solution or charge level to check these against. Ten ions' bonds in silica, two silicate glasses and As₂Se₃ were a mean of 3.7% from those in X-ray absorption, and mostly too long, which missed our mark of 3%. The measured ions have compensating charges nearby, which these lack, and six are in a glass of another composition.", "known_errors": "Cells scatter by a median 0.14 eV, and in 10 trials another seed's first search moved the stablest energy by a mean of 0.15 eV (each about 6% of a typical one), and at worst by 0.65 eV. In cells four times as large, 9 energies at charge +1 moved by a mean of 0.02 eV (about 1%), 16 at +2 by 0.10 eV (2%), and 10 at higher charges by 0.25 eV (5%), and at worst by 0.53 eV. About a tenth of charged sites have a potential that is centred away from the guest, and can be further off. VASP's r²SCAN, at the same structures, differed from 21 energies of solution by a mean of 0.04 eV (1.5%). A search twice as hard found a site over 0.1 eV lower for 16 of 81 charges, and ended that much higher for 3. Real films have rarer and deeper sites, and other defects, than a few small cells do, and their density may differ.", "film_alone": {"atoms_in_a_cell": {"Si": 40, "O": 40, "N": 18, "C": 10, "H": 14}, "density_g_per_cm3": 2.35, "r²SCAN_permittivity_at_Γ_as_a_median_of_three_cells": {"static": 4.79, "optical": 2.75}, "gap_at_Γ_eV": {"r²SCAN": 4.75, "r²SCAN+rVV10": 4.66, "PBEsol": 4.15, "HSE06": 5.63, "DD-PBE0": 7.36}}, "definitions": "An energy of solution is that of moving one atom from its own crystal (ferromagnetic fcc Ni, relaxed in each semilocal method on a dense mesh), or from the vacuum, to the lowest site found in a cell. Any electrons go to or from the middle of that method's gap. A real contact sets another Fermi level, and each eV higher adds the charge × 1 eV, so a negative energy needn't mean that the metal dissolves. A charge is the whole cell's, and needn't be the guest's oxidation state. Its images are corrected by Kumagai and Oba's scheme. Charges from −1 to +3 were tried. A learned potential relaxed over 100 starts in a cell, in its voids and its bonds, and at each charge r²SCAN relaxed the lowest few and some others. In cell 3 r²SCAN also started from low sites found there for Zn. The guest replaces no atom, so a slow reaction with the film could end lower. A charge has values only if r²SCAN leaves no loose electron, hole or spin in the film in at least half of the cells, though the film's own bonds may take up or give a pair of electrons. A level under 0 or over the gap lies in a band. Two of the film's atoms count as bonded up to 0.33 Å over their covalent radii's sum, unless both are Si, Ge, B or P and they share two or more N, O or C neighbours. A bond is listed as broken or made only if their distance also changes by over 0.5 Å, and a metal's contacts with metals, Si or Ge aren't listed.", "stablest_charge_at_mid-gap": {"r²SCAN": "0", "r²SCAN+rVV10": "0", "PBEsol": "0", "HSE06": "0", "DD-PBE0": "+1"}, "its_mean_energy_of_solution_eV": {"from_its_crystal": {"r²SCAN": 1.28, "r²SCAN+rVV10": 1.29, "PBEsol": 1.32}, "from_the_free_atom": {"r²SCAN": -3.31, "r²SCAN+rVV10": -3.56, "PBEsol": -4.14, "HSE06": -2.32, "DD-PBE0": -1.84}}, "references'_moments_μB": {"the_free_atom": 2.0, "an_atom_of_its_crystal": {"r²SCAN": 0.7, "r²SCAN+rVV10": 0.7, "PBEsol": 0.6}}, "mean_charge_levels_over_the_valence_edge_eV": {"r²SCAN": {"+2/+1": 0.54, "+1/0": 1.21, "0/−1": 3.65}, "r²SCAN+rVV10": {"+2/+1": 0.53, "+1/0": 1.25, "0/−1": 3.62}, "PBEsol": {"+2/+1": -0.07, "+1/0": 0.64, "0/−1": 3.59}, "HSE06": {"+2/+1": 1.13, "+1/0": 2.42, "0/−1": 4.16}, "DD-PBE0": {"+2/+1": 2.3, "+1/0": 3.74, "0/−1": 4.98}}, "methods_agree_on": {"the_stablest_charge": false, "the_sign_from_its_crystal": true, "the_sign_from_the_free_atom": true}, "by_charge": {"−1": {"mean_from_its_crystal_eV": {"r²SCAN": 2.56, "r²SCAN+rVV10": 2.58, "PBEsol": 2.83}, "mean_from_the_free_atom_eV": {"r²SCAN": -2.03, "r²SCAN+rVV10": -2.27, "PBEsol": -2.63, "HSE06": -0.98, "DD-PBE0": -0.47}, "r²SCAN_lowest_sites": {"cell 1": {"charge_correction_in_that_eV": 0.32, "film's_bonds_changed": {"broken": {"N–H": 1}, "made": {"Si–H": 1}}, "neighbours_Å": "H 1.58, N 1.91, N 2.01", "guest's_Bader_charge_e": 0.48, "cell's_moment_μB": 1.0, "guest's_Hirshfeld_moment_μB": 0.86, "highest_filled_level": {"over_the_film's_valence_edge_eV": 2.66, "share_on_the_guest": 0.88}, "lowest_empty_level": {"over_the_film's_valence_edge_eV": 4.9, "share_on_the_guest": 0.72}}, "cell 2": {"from_its_crystal_eV": 2.59, "charge_correction_in_that_eV": 0.34, "film's_bonds_changed": {"broken": {"Si–C": 2}}, "neighbours_Å": "C 2.01, Si 2.12, C 2.16, N 2.20, Si 2.25, Si 2.39", "guest's_Bader_charge_e": -0.22, "cell's_moment_μB": 1.0, "guest's_Hirshfeld_moment_μB": 0.37, "highest_filled_level": {"over_the_film's_valence_edge_eV": 3.08, "share_on_the_guest": 0.29}, "lowest_empty_level": {"over_the_film's_valence_edge_eV": 4.02, "share_on_the_guest": 0.31}}, "cell 3": {"from_its_crystal_eV": 2.16, "charge_correction_in_that_eV": 0.36, "film's_bonds_changed": {"broken": {"Si–C": 1}}, "neighbours_Å": "C 1.94, Si 2.18, O 2.34", "guest's_Bader_charge_e": 0.23, "cell's_moment_μB": 1.0, "guest's_Hirshfeld_moment_μB": 0.99, "highest_filled_level": {"over_the_film's_valence_edge_eV": 3.76, "share_on_the_guest": 0.88}, "lowest_empty_level": {"over_the_film's_valence_edge_eV": 5.19, "share_on_the_guest": 0.83}}}}, "0": {"mean_from_its_crystal_eV": {"r²SCAN": 1.28, "r²SCAN+rVV10": 1.29, "PBEsol": 1.32}, "mean_from_the_free_atom_eV": {"r²SCAN": -3.31, "r²SCAN+rVV10": -3.56, "PBEsol": -4.14, "HSE06": -2.32, "DD-PBE0": -1.78}, "r²SCAN_lowest_sites": {"cell 1": {"film's_bonds_changed": {"broken": {"Si–C": 1}}, "neighbours_Å": "C 1.86, O 1.93, Si 2.12", "guest's_Bader_charge_e": -0.11, "cell's_moment_μB": 0, "highest_filled_level": {"over_the_film's_valence_edge_eV": 1.49, "share_on_the_guest": 0.88}, "lowest_empty_level": {"over_the_film's_valence_edge_eV": 4.09, "share_on_the_guest": 0.42}}, "cell 2": {"from_its_crystal_eV": 1.13, "film's_bonds_changed": {"broken": {"Si–C": 1}}, "neighbours_Å": "C 1.94, C 2.02, Si 2.08, N 2.12, Si 2.36, Si 2.41", "guest's_Bader_charge_e": -0.08, "cell's_moment_μB": 0, "highest_filled_level": {"over_the_film's_valence_edge_eV": 0.93, "share_on_the_guest": 0.68}, "lowest_empty_level": {"over_the_film's_valence_edge_eV": 3.81, "share_on_the_guest": 0.31}, "atoms_within_3.6_Å_of_the_guest_xyz": "C -0.83 -1.72 -0.30; C 0.46 1.88 0.58; Si -0.02 0.61 1.98; N -0.70 0.47 -1.95; Si -0.37 2.03 -1.15; Si -1.91 -0.67 -1.31; Si 2.31 1.42 0.09; O 1.88 -1.80 -1.06; Si 0.69 -2.70 -0.54; N -3.02 0.17 -0.23; Si -1.70 -2.53 1.05; O 1.27 0.54 3.00; C 2.74 0.89 -1.73; N 3.18 0.30 1.16; N -1.93 2.72 -1.14; O -0.68 -2.53 2.35; C -1.40 0.76 3.18"}, "cell 3": {"from_its_crystal_eV": 1.01, "film's_bonds_changed": {"broken": {"Si–C": 1}}, "neighbours_Å": "C 1.85, O 1.99, Si 2.15", "guest's_Bader_charge_e": 0.12, "cell's_moment_μB": 0, "highest_filled_level": {"over_the_film's_valence_edge_eV": 1.84, "share_on_the_guest": 0.91}, "lowest_empty_level": {"over_the_film's_valence_edge_eV": 3.6, "share_on_the_guest": 0.48}}}}, "+2": {"mean_from_its_crystal_eV": {"r²SCAN": 4.29, "r²SCAN+rVV10": 4.17, "PBEsol": 4.9}, "mean_from_the_free_atom_eV": {"r²SCAN": -0.3, "r²SCAN+rVV10": -0.68, "PBEsol": -0.56, "HSE06": -0.24, "DD-PBE0": -0.45}, "r²SCAN_lowest_sites": {"cell 1": {"charge_correction_in_that_eV": 1.29, "film's_bonds_changed": "none", "neighbours_Å": "N 2.04, O 2.08, O 2.12, N 2.13, O 2.18", "guest's_Bader_charge_e": 1.24, "cell's_moment_μB": 2.0, "guest's_Hirshfeld_moment_μB": 1.65, "lowest_empty_level": {"over_the_film's_valence_edge_eV": 0.01, "share_on_the_guest": 0.83}}, "cell 2": {"from_its_crystal_eV": 4.16, "charge_correction_in_that_eV": 1.27, "film's_bonds_changed": "none", "neighbours_Å": "N 2.00, O 2.02, N 2.04, O 2.13", "guest's_Bader_charge_e": 1.19, "cell's_moment_μB": 2.0, "guest's_Hirshfeld_moment_μB": 1.62, "lowest_empty_level": {"over_the_film's_valence_edge_eV": -0.44, "share_on_the_guest": 0.8}}, "cell 3": {"from_its_crystal_eV": 4.13, "charge_correction_in_that_eV": 1.12, "film's_bonds_changed": {"broken": {"Si–C": 1}, "made": {"Si–N": 1}}, "guest's_Bader_charge_e": 1.08, "cell's_moment_μB": 2.0, "guest's_Hirshfeld_moment_μB": 1.58, "highest_filled_level": {"over_the_film's_valence_edge_eV": -1.05, "share_on_the_guest": 0.16}, "lowest_empty_level": {"over_the_film's_valence_edge_eV": 0.1, "share_on_the_guest": 0.82}}}}}, "charges_with_no_value": {"+3": "In r²SCAN a hole lies in the film, or in a new bond between its anions, in most or all of the cells."}, "doubts": ["Some of these results are doubtful; see the notes after them."], "notes_on_the_results": {"doubts": ["At charge −1, the cells' sites rank quite differently in PBEsol, HSE06 and DD-PBE0 than in r²SCAN, so the mean there is probably too high, and its levels unsure."]}, "run_times": ["the guest's starting places, by geometry alone, 3 runs: 12 to 13 s each on 4 vCPUs (Intel Xeon).", "relaxations with a learned potential, and not DFT, 30 runs (123 atoms): 4 to 24 s each on one shared H100.", "relaxations at each charge, in r²SCAN at the searches' cutoff, in our DFT code, 3 runs (123 atoms): 184 to 240 s each on one H100.", "single points in r²SCAN, then r²SCAN+rVV10, then PBEsol, with the search for lower states, in our DFT code, 15 runs (122 to 123 atoms): 45 to 448 s each on 8 vCPUs (AMD EPYC, AMD EPYC 9755, Intel Xeon 6975P-C, Intel Xeon Platinum 8375C, Intel Xeon Platinum 8488C).", "single points in HSE06, then DD-PBE0, with the search for lower states, in our DFT code, 3 runs (122 atoms): 16 to 19 s each on one H200.", "relaxations of the film with the guest taken out, in r²SCAN at the searches' cutoff, in our DFT code, 3 runs (122 atoms): 215 to 307 s each on 4 vCPUs (AMD EPYC, AMD EPYC 9755).", "single points in r²SCAN, with the search for lower states, in our DFT code, 2 runs (122 atoms): 50 to 89 s each on 8 vCPUs (AMD EPYC 9755, Intel Xeon Platinum 8375C).", "single points in HSE06, then DD-PBE0, with the search for lower states, in our DFT code, 3 runs (123 atoms): 622 to 1,349 s each on 16 vCPUs (Intel Xeon 6975P-C).", "single points in HSE06, then DD-PBE0, with the search for lower states, in our DFT code, 9 runs (123 atoms): 29 to 68 s each on one H100.", "relaxations at each charge, in r²SCAN at the searches' cutoff, in our DFT code, 4 runs (123 atoms): 145 to 419 s each on 4 vCPUs (AMD EPYC 9755).", "the free atom in r²SCAN, in our DFT code (1 atoms): 366 s on 8 vCPUs (AMD EPYC).", "the free atom in r²SCAN+rVV10, in our DFT code (1 atoms): 402 s on 8 vCPUs (AMD EPYC).", "the free atom in PBEsol, in our DFT code (1 atoms): 344 s on 8 vCPUs (AMD EPYC).", "the free atom in HSE06, in our DFT code (1 atoms): 171 s on 8 vCPUs (AMD EPYC).", "the free atom in DD-PBE0, in our DFT code (1 atoms): 148 s on 8 vCPUs (AMD EPYC).", "the guest's own crystal, relaxed in r²SCAN, in our DFT code (1 atoms): 9 s on 8 vCPUs (AMD EPYC).", "the guest's own crystal, relaxed in r²SCAN+rVV10, in our DFT code (1 atoms): 8 s on 8 vCPUs (AMD EPYC).", "the guest's own crystal, relaxed in PBEsol, in our DFT code (1 atoms): 8 s on 8 vCPUs (AMD EPYC)."]}